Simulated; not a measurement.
{"what": "The least recoil energy that knocks AlBr off a surface, as in sputtering and in the ion step of plasma atomic layer etching", "surface": "bare Al(111), then modified (added Br: 3 in the cell, or 3.6 per nm²)", "kick": "It's given to the group AlBr, led by its Al, along the outward normal. All its atoms get the same velocity, whereas a real collision usually hits one. Of a recoil of the Al alone, only 25% would be the motion of the group as a whole, so its threshold could be quite different.", "series": "Other records change the material, its ending, the modifier, its coverage, the kicked atoms or the angle.", "method": "Born–Oppenheimer molecular dynamics in plane-wave PAW DFT, with r²SCAN in VASP, a cutoff of 400 eV and no dipole correction. It has a shifted 2×2 mesh, Gaussian smearing of 0.2 eV, whose free energy it follows, and the PAW files Al and Br.", "search": "The kicked atoms are given one common velocity, and the rest start still, at 0 K. Velocity Verlet moves them on VASP's forces, with no thermostat and a time step that keeps each move under about 0.1 Å. As bonds stretch, the electrons are solved again from spin-polarised starts, and a lower state is taken. A trial near the threshold then goes back to about where that state became the lower. The energy that it still gains is added to the outward motion of the kicked atoms and their ligands. A trial ends once the leading atom has turned back, or has come clear, with whatever it carries, by 2.5 Å more than the covalent radii's sum and at least 4 Å, or by 0.8 Å less once it's over the whole slab and pulled by under 0.2 eV/Å. One that does neither in 1.6 ps or 700 steps, or that nears the slab's next image, counts as not leaving. One that is clear counts as leaving if it has energy to spare. That is its kinetic energy along the normal, less the binding that remains and the numerical drift of the total energy, of which a hot molecule, or one with atoms that weren't kicked, is charged only its rise's share. The binding comes from the slab and the fragment calculated apart, each neutral and as it stands. Kicks are tried until one that takes it off and one that doesn't lie within 6%. That assumes that a stronger kick never does less, which can fail where the atom runs into others or can take them with it. Where that seemed likely, a weaker kick was tried too.", "limits": "This is one site and one direction, and counts only the first flight. What leaves is taken to be neutral, and the electrons stay in their lowest state that was found. Their total spin is free to change, which a real flight may be too quick for, and would then cost more. There are no vibrations, which would spread the threshold, and no spin–orbit coupling, which would lower it for a heavy open-shell atom. It isn't the ion energy at which sputtering begins, since an ion passes on only part of its energy, and that has to be turned outwards.", "check_against_measurements": "Three thresholds in r²SCAN were checked against electron-beam damage. A threshold's largest part is the energy to free an atom, which was checked by 24 elements' cohesive energies, without zero-point or spin–orbit terms. In r²SCAN those are a mean of 0.36 eV (6%) off, and the differences between elements 0.51 eV (25%), of which 94% have the right sign. The three thresholds meet the marks that were set beforehand, but those differences miss theirs, of 20%, so a comparison between elemental solids is rough. Al's own cohesive energy is 3.61 eV, 6.5% over the measured one (Kittel, 2005). Its bonds to other elements weren't checked.", "slab": "Al₆₀Br₃, over 83 Å². The slab was cut from the bulk crystal, with 5 atomic layers. The lowest 2 are held at the bulk's places. The modified layer is the lowest, in r²SCAN+rVV10 in our DFT code, of those that learned potentials proposed after 7,288 trial structures. A plasma leaves a layer that is less ordered, and often thicker. Its lattice is r²SCAN+rVV10's, from our DFT code. Its free atoms were relaxed in r²SCAN in VASP, to a largest force of 0.04 eV/Å.", "threshold_in_r²SCAN": {"eV": 2.82, "between_eV": [2.713, 2.862], "found": "where the spare energy vanishes, by interpolation", "the_Al_leaves_just_above_it_as": "AlBr", "ratio_to_the_frozen_removal_energy": 1.16}, "the_kicked_atoms": {"about": "In r²SCAN, before the kick. Bonds are judged by distance, up to 1.25 times the covalent radii's sum, but none is counted between a compound's cations, and only one for an H on a non-metal. Bader's charges scatter by about 0.1 e between like atoms.", "kicked_mass_Da": 106.9, "depth_of_the_Al_under_the_highest_atom_Å": 2.35, "bonds_to_the_rest_Å": {"Al–Al": [2.82, 2.82, 2.83, 2.84, 2.85, 2.86]}, "bonds_within_the_group_Å": {"Al–Br": [2.35]}, "Bader_charges_e": {"the_kicked_Al": 0.79, "the_whole_group": 0.02, "mean_of_the_atoms_that_hold_it": {"Al": 0.05}}}, "frozen_removal_energy": {"about": "The energy to take the kicked atoms far away with every atom frozen, theirs and the slab's, as single points on the r²SCAN structure. The slab and the free atoms are each neutral, and each the lowest that a few starting spins led to. The other methods start from r²SCAN's electronic states, and only rVV10 has long-range dispersion. Nothing relaxes, so it's more than a desorption energy.", "eV": {"r²SCAN": 2.43, "r²SCAN+rVV10": 2.74, "PBEsol": 2.59, "RPBE": 1.83}, "the_methods": "agree that it costs energy", "spread_eV": 0.91, "spread_%_of_r²SCAN's": 37.3, "moments_in_r²SCAN_μB": {"free AlBr": 0, "the slab that is left": 0.0}}, "trials_in_r²SCAN": [{"kick_eV": 2.713, "outcome": "AlBr comes clear, but would fall back", "after_fs": 331, "steps_calculated": 87, "highest_rise_of_the_group's_centre_Å": 3.25, "kinetic_energy_along_the_normal_eV": 0.05, "binding_that_remains_eV": 0.17, "spare_eV": -0.1, "drift_of_the_total_energy_%_of_the_kick": -0.9}, {"kick_eV": 2.862, "outcome": "AlBr leaves", "after_fs": 238, "steps_calculated": 63, "highest_rise_of_the_group's_centre_Å": 3.11, "kinetic_energy_along_the_normal_eV": 0.21, "binding_that_remains_eV": 0.2, "spare_eV": 0.04, "drift_of_the_total_energy_%_of_the_kick": -1.0}, {"kick_eV": 3.023, "outcome": "AlBr leaves", "after_fs": 206, "steps_calculated": 55, "highest_rise_of_the_group's_centre_Å": 3.07, "drift_of_the_total_energy_%_of_the_kick": -2.8}, {"kick_eV": 3.752, "outcome": "AlBr leaves", "after_fs": 152, "steps_calculated": 42, "highest_rise_of_the_group's_centre_Å": 3.02, "kinetic_energy_along_the_normal_eV": 1.1, "binding_that_remains_eV": 0.22, "spare_eV": 0.97, "drift_of_the_total_energy_%_of_the_kick": -2.2}], "the_slowest_flight_that_left": {"about": "In r²SCAN, after the kick of 2.862 eV. The rise, the kinetic energy and the pull are along the normal, for the centre of mass of the kicked atoms with any ligands that hung on them, less any that have broken away. Their moment is that within the PAW spheres, which hold only part of it.", "columns": ["fs", "rise_Å", "kinetic_energy_eV", "the_cell's_potential_energy_eV", "pull_back_eV_per_Å", "moment_μB"], "rows": [[23.44, 0.53, 2.73, 0.11, 0.49, 0.0], [46.82, 1.03, 2.32, 0.46, 1.14, 0.0], [74.09, 1.54, 1.61, 1.13, 1.5, 0.0], [105.25, 2.01, 0.92, 1.81, 1.33, 0.0], [152.0, 2.5, 0.42, 2.23, 0.64, 0.0], [222.13, 3.02, 0.23, 2.41, 0.21, 0.0]], "hardest_pull_eV_per_Å": 1.54, "at_a_rise_of_Å": 1.61, "as_AlBr_comes_clear": {"angle_from_the_normal_deg": 5, "kinetic_energy_of_its_sideways_motion_eV": 0.0, "kinetic_energy_of_its_rotation_and_vibration_eV": 0.02, "kinetic_energy_of_the_slab_eV": 0.21, "largest_move_of_an_atom_of_the_slab_Å": 0.28}}, "structure": {"about": "In Å, with atoms counted from 0.", "cell": [[9.77, 0.0, 0.0], [-4.885, 8.461, 0.0], [0.0, 0.0, 26.0]], "symbols": ["Al", "Al", "Al", "Al", "Al", "Al", "Al", "Al", "Al", "Al", "Al", "Al", "Al", "Al", "Al", "Al", "Al", "Al", "Al", "Al", "Al", "Al", "Al", "Al", "Al", "Al", "Al", "Al", "Al", "Al", "Al", "Al", "Al", "Al", "Al", "Al", "Al", "Al", "Al", "Al", "Al", "Al", "Al", "Al", "Al", "Al", "Al", "Al", "Al", "Al", "Al", "Al", "Al", "Al", "Al", "Al", "Al", "Al", "Al", "Al", "Br", "Br", "Br"], "positions": [[-1.628, 2.82, 2.0], [-1.628, 5.64, 2.0], [-4.071, 7.051, 2.0], [0.814, 1.41, 2.0], [0.814, 4.23, 2.0], [3.256, 0.0, 2.0], [3.256, 2.82, 2.0], [3.256, 5.64, 2.0], [0.814, 7.051, 2.0], [5.699, 1.41, 2.0], [5.699, 4.23, 2.0], [8.141, 0.0, 2.0], [-0.814, 1.41, 4.303], [-0.814, 4.23, 4.303], [-3.256, 5.64, 4.303], [1.628, 0.0, 4.303], [1.628, 2.82, 4.303], [-0.814, 7.051, 4.303], [4.071, 1.41, 4.303], [4.071, 4.23, 4.303], [1.628, 5.64, 4.303], [6.513, 0.0, 4.303], [6.513, 2.82, 4.303], [4.071, 7.051, 4.303], [-0.018, -0.019, 6.684], [-0.022, 2.806, 6.659], [-2.456, 4.22, 6.679], [-2.465, 7.026, 6.653], [2.434, 1.401, 6.677], [-0.028, 5.624, 6.675], [4.872, -0.007, 6.645], [4.873, 2.802, 6.691], [2.444, 4.202, 6.655], [2.436, 7.034, 6.659], [7.312, 1.395, 6.657], [4.867, 5.624, 6.669], [-4.09, 7.009, 9.031], [0.791, 1.394, 8.992], [-1.631, 2.803, 9.022], [-1.644, 5.649, 9.102], [3.253, -0.032, 8.998], [0.82, 4.192, 8.992], [0.803, 7.057, 8.991], [5.714, 1.363, 9.051], [3.245, 2.812, 9.102], [3.263, 5.608, 9.027], [8.117, -0.022, 9.065], [5.69, 4.212, 9.034], [-3.277, 5.609, 11.494], [1.615, 2.803, 11.454], [-0.82, 1.419, 11.376], [-0.777, 4.181, 11.305], [-0.798, 7.063, 11.464], [4.11, 4.239, 11.492], [1.59, 5.715, 11.256], [6.533, 0.02, 11.801], [4.092, 1.341, 11.304], [11.364, 0.061, 11.279], [4.08, 7.036, 11.362], [6.529, 2.823, 11.364], [2.821, 3.638, 13.657], [-2.082, 6.436, 13.664], [1.644, 8.429, 14.152]], "held_atoms": [0, 1, 2, 3, 4, 5, 6, 7, 8, 9, 10, 11, 12, 13, 14, 15, 16, 17, 18, 19, 20, 21, 22, 23], "kicked_atoms": [55, 62], "direction_of_the_kick": [0, 0, 1], "moves_of_over_0.2_Å_by_the_end_of_the_trial_at_2.862_eV": {"Al 46": [-0.01, 0.01, 0.22], "Al 48": [0.05, 0.04, 0.2], "Al 55": [0.18, 0.03, 3.15], "Br 61": [-0.09, -0.02, 0.26], "Br 62": [0.03, 0.06, 3.1]}}, "run_times": ["r²SCAN relaxation in VASP (63 atoms): 605 s on 32 vCPUs (AMD EPYC).", "single point in VASP (r²SCAN), 8 runs (61 to 63 atoms): 188 to 686 s each on 32 vCPUs (AMD EPYC, Intel Xeon).", "single points of a free atom or molecule in VASP, in several spin states (r²SCAN), 5 runs (2 atoms): 40 to 65 s each on 16 vCPUs (AMD EPYC, Intel Xeon).", "a leg of a r²SCAN trajectory in VASP, 4 runs (63 atoms): 2,362 to 2,482 s each on 32 vCPUs (AMD EPYC, Intel Xeon).", "single points in VASP (r²SCAN, r²SCAN+rVV10, PBEsol, RPBE), 2 runs (61 to 63 atoms): 138 to 196 s each on 32 vCPUs (AMD EPYC, Intel Xeon).", "single points of a free atom or molecule in VASP, in several spin states (r²SCAN, r²SCAN+rVV10, PBEsol, RPBE) (2 atoms): 68 s on 16 vCPUs (AMD EPYC).", "r²SCAN single point in VASP, with Bader's charges by critic2 (63 atoms): 268 s on 32 vCPUs (AMD EPYC)."]}